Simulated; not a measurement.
{"formula": "KLaS2", "space_group": "R-3m", "property": "point defect", "of": {"defect": "S vacancy"}, "method": {"name": "HSE06 supercell at one k-point, with the atoms held where r²SCAN+rVV10 left them after a search in PBEsol, and corrected for its size", "program": "VASP 6.6.1, with our DFT code for the band gap and the permittivities, and pydefect 0.10.1 for the correction", "known_error": "Seven anion vacancies' levels were 0.5 eV from measured ones on average."}, "notes": ["Charges from +2 to 0 were calculated, in a supercell of 48 atoms whose images lie 11.5 Å apart. There, at one mean-value k-point, away from Γ, VASP relaxed six defect structures with PBEsol, and then, with r²SCAN+rVV10, the best at each charge that the defect held. A relaxation stops, often at its first step in the second functional, once it is predicted to gain under 4 meV more in the first or 8 meV in the second, and that gain is counted. One that runs out of steps may have up to 50 meV left. The size correction (after Kumagai and Oba) uses a static permittivity of 7.2 to 13.9 by axis.", "The remaining notes are on the crystal's structure and ground state.", "The gap in r²SCAN+rVV10 is typically 20 to 30% too narrow, by our tests."], "caution": "Some of these results are doubtful; see the notes after them.", "values": {"host_band_gap_eV": 3.49, "stable_charges": [2, 1, 0], "further_charges_may_be_stable": true, "transition_levels": [{"charges": "+2/+1", "above_valence_band_eV": 2.21, "below_conduction_band_eV": 1.27}, {"charges": "+1/0", "above_valence_band_eV": 3.26, "below_conduction_band_eV": 0.22}]}, "structure": {"cell": {"a": 4.273, "c": 21.747}, "sites": [["K", "3a", 0, 0, 0], ["La", "3b", 0, 0, 0.5], ["S", "6c", 0, 0, 0.2374]], "relaxed_in": "r²SCAN+rVV10", "starting_structure": "a measured one from the Crystallography Open Database"}, "ground_state": {"method": "r²SCAN+rVV10", "program": "our DFT code", "energy_above_hull_meV_per_atom": 0, "magnetic_order": "none"}, "notes_on_the_results": {"notes": ["VASP then ran HSE06 on three of the defect's structures and on the perfect cell, with the atoms held. Those are the states that were stable in r²SCAN or might become so, and the hybrid hasn't tested any other charge. The valence-band top is the perfect cell's highest level, moved by r²SCAN's step from its k-point to the true top, and the gap of 3.5 eV is HSE06's by our DFT code.", "As the Fermi level rises through the gap, the defect's charge goes from +2 to +1, then 0. (+2/+1) lies 2.21 eV above the valence-band top and 1.27 eV below the conduction-band bottom. (+1/0) lies 3.26 eV above the valence-band top and 0.22 eV below the conduction-band bottom. No negative state was found to be stable in the gap.", "Counting from the valence-band top, the study from r²SCAN+rVV10's energies, in the same gap, has (+2/+1) at 2.02 eV; (+1/0) at 3.23 eV.", "At a charge of +2, its 3 nearest La (at first 2.91 Å away) move about 0.25 Å outwards, and its 3 nearest K (at first 3.23 Å away) move about 0.15 Å outwards. At a charge of +1, with one unpaired electron and 60% of the atoms' spin on three La, its 3 nearest La (at first 2.91 Å away) move about 0.1 Å outwards, and its 3 nearest K (at first 3.23 Å away) move about 0.05 Å outwards. At a charge of 0, its 3 nearest La (at first 2.91 Å away) move by under 0.05 Å on average, and its 3 nearest K (at first 3.23 Å away) move about 0.05 Å inwards.", "Much of the conduction-band bottom lies on La, whose 4f levels r²SCAN+rVV10 misplaces, so the defect's levels are less sure than usual. No run was made at a negative charge, since the search stops where PBEsol shows no level of the defect's own for more electrons, so such a state isn't ruled out.", "HSE06 often makes so wide a gap too narrow, by a few tenths of an eV or, in the widest, by over 2 eV, so levels may lie further from one edge or both than is given, and one just inside the true gap may be missed."]}, "run_times": {"this_property": ["Our DFT code, r²SCAN single point, 2 runs (4 atoms): 4 s (108 k-points) and 5 s (392 k-points) on 4 vCPUs (AMD EPYC).", "Our DFT code, r²SCAN single point with band energies, 2 runs (4 atoms, 108 k-points): 5 s (bands at 68 k-points) and 6 s (bands at 8 k-points) on 4 vCPUs (AMD EPYC).", "Our DFT code, HSE06 single point with band energies (4 atoms, 108 k-points, bands at 1 k-point): 20 s on 16 vCPUs (Intel Xeon).", "Our DFT code, r²SCAN single point with band energies (4 atoms, 196 k-points, bands at 4 k-points): 5 s on 4 vCPUs (Intel Xeon).", "Our DFT code, r²SCAN DFPT Γ-point phonons, permittivity and Born charges with their ground state (4 atoms, 108 k-points, further k-points of its own for the field's response): 33 s on 4 vCPUs (Intel Xeon).", "pydefect, finite-size charge corrections, 8 runs: 1 to 3 s each on 4 vCPUs, summing to 16 s.", "Its runs, timed or not, include those on the perfect crystal, and the semilocal search for the defect's structures."]}}